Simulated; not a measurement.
{"formula": "NaZn4As3", "space_group": "R-3m", "property": "refractive index and optical absorption", "method": {"name": "r²SCAN by independent particles, moved to HSE06's gap, without excitons, local fields, phonons or spin–orbit coupling", "program": "dft", "known_error": "In our tests on 54 crystals with direct gaps over 1.2 eV, it missed the refractive index measured below the gap by 3% on average, while Abbe numbers were about a quarter too high, and absorption near the edge was often only half the measured."}, "caution": "Some of these results are doubtful; see the notes after them.", "structure": {"cell": {"a": 4.134, "c": 32.785}, "sites": [["Na", "3a", 0, 0, 0], ["Zn", "6c", 0, 0, 0.1992], ["Zn", "6c", 0, 0, 0.4084], ["As", "3b", 0, 0, 0.5], ["As", "6c", 0, 0, 0.2737]], "relaxed_in": "r²SCAN", "starting_structure": "a measured one from the Crystallography Open Database"}, "values": {"refractive_index_at_long_wavelengths": 3.42, "electronic_permittivity": 11.7, "refractive_index_at_589_nm": 4.28, "refractive_index_at_589_nm_by_polarisation": {"across c": 4.44, "along c": 3.97}, "birefringence_at_long_wavelengths": 0.244, "birefringence_at_589_nm": 0.472, "abbe_number": null, "onset_of_direct_absorption_at_1_per_μm_eV": 1.57, "onset_above_band_gap_eV": 0.81, "onset_of_direct_absorption_at_10_per_μm_eV": 1.92, "direct_absorption_at_589_nm_per_μm": 22, "efficiency_of_an_ideal_solar_cell_0.5_μm_thick_by_direct_absorption_percent": 15.8}, "ground_state": {"method": "r²SCAN", "program": "dft", "energy_above_hull_meV_per_atom": 0, "magnetic_order": "none"}, "notes_on_the_results": {"notes": ["Every transition is moved up by 0.34 eV, which makes the least direct gap 0.80 eV, as in HSE06. The band gap in HSE06 is 0.76 eV, and without phonons nothing is absorbed between the two.", "The transition across r²SCAN's least direct gap, at Γ, is allowed: its Kane energy 2|p|²/m is 1.50 eV, as a mean over polarisations (2.2 across c and 0.00 along c). That is summed over the 2 transitions within about 0.03 eV of the lowest.", "Direct absorption that is under 1 per μm, but can still matter in a thick piece, begins at the least direct gap of 0.80 eV.", "Some polarisation reaches 1 per μm at 1.55 eV, and at 1.82 eV all of them do, a spread of 0.27 eV. By axis, it is first reached at 1.55 eV across c and 1.82 eV along c.", "Up to 8 eV, the mean ε₂, smoothed, has peaks of 10 at 2.3 eV, 21 at 3.8 eV and 18 at 4.7 eV.", "Light of 589 nm lies above the direct gap, so the index there is the real part of a complex one, which we haven't tested and which can change fast with the wavelength. The mean index doesn't rise from 656 nm to 486, where it is 4.45 and 3.54, so it has no Abbe number.", "Sunlight (AM1.5G) offers 57.2 mA/cm² above the band gap of 0.76 eV, of which a film 500 nm thick on a mirror, with no reflection at its front, absorbs 36.8. With only the radiative loss of a perfect absorber with that gap, a film's efficiency would be 15.8%.", "Spin–orbit coupling, which is left out, narrows the band gap by 0.09 eV, and may move the onsets by as much.", "The onsets share the error of HSE06's gap. In our tests on 27 semiconductors to which it gave under 1 eV, HSE06 missed the measured gap by 0.2 eV on average.", "The remaining notes are on the crystal's structure and ground state.", "In r²SCAN, a gap as narrow as this crystal's is often half the real one, or less."]}, "run_times": {"this_property": ["HSE06 single point with band energies (8 atoms, 100 k-points, bands at 3 k-points): 25 s on 16 vCPUs (AMD EPYC).", "r²SCAN single point with independent-particle optics, 2 runs (8 atoms, 242 k-points): 17 s (1 k-point for the optics, 11 empty bands) and 6.3 min (32 empty bands) on 4 vCPUs (Intel Xeon).", "Together these used 33 vCPU-minutes."]}}